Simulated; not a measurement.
{"material": "amorphous SiO₂/largely crystalline HfO₂ with an oxide layer of 75% Sc and 25% Gd", "family": "dipole layers between amorphous silica and largely crystalline hafnia", "design": {"dopant": "Sc", "codopant": "Gd", "share": 25}, "added_cations_1e14_per_cm2": {"Gd": 1.81, "Sc": 5.44}, "method": "Learned potentials made this structure. NEP89 quenched the two films, and PET-MAD relaxed them, and then, with every mass set to 25 u, melted the middle of the stack at 5000 K, held it at 3200 K for 4.5 ps, cooled it to 1400 K in 9 ps and then to 100 K, and relaxed it. r²SCAN in VASP at 420 eV (PAW, Γ point, dipole correction) then relaxed it for up to 12 steps, towards 0.12 eV/Å. Atoms tagged 0 stayed where the potentials put them, and those tagged 2 moved as one body. A threshold shift is the vacuum step of a blank, which is the same stack with a layer of HfO₂, less this stack's. The learned potential is poor for open 4f shells, so it melted Y in place of Gd, and only the DFT relaxation tells the two apart. There Gd is trivalent, with its 4f electrons held in the core, so their levels are left out of the gap. Our DFT code has no PAW file of Eu, Gd or Yb with 4f in the core, so VASP calculated these cells. The undoped ones are our DFT code's.", "check_against_measurements": "This method missed its check: for six elements, differences between mean shifts were 0.32 V off, where 0.25 was allowed and predicting no change gives 0.44. That supports a large change's direction, and not its size. The other quantities are unchecked. Measured with Gd alone, in other stacks: about −0.35 V from a cap of unknown dose, though +0.11 V without the gate's silicon overlayer (Caraveo-Frescas et al., Applied Physics Letters, 2012). Measured with Sc alone, in other stacks: −0.05 V for a whole film of its oxide, with fixed charge taken out (Adachi et al., ECS Transactions 11(4), 157, 2007).", "limits": "There is no silicon channel, gate metal or fixed charge, and the layer was put at the interface by hand. The potentials have no explicit long-range electrostatics. PET-MAD's energies favour large dipoles more than r²SCAN's do, so it probably exaggerates differences between layers. The slab's free faces can set its gap. The melt's height is fixed by an assumed volume for each oxide, which the added thickness mostly repeats.", "note": "This is one small glass. Its step scatters from glass to glass by 0.6 to 1.2 V, depending on the layer, so only the mean of many is a prediction. A state's shares are of its weight inside VASP's PAW spheres, and another division would give other shares.", "zero_of_the_shifts": "The blank only adds HfO₂ to HfO₂, which should shift nothing, yet its vacuum step lies 0.26 ± 0.05 V from that of the stack with no layer, for an unknown cause. So the zero of these shifts is unsure by about that much, and those from the blank were mostly more negative than the measured ones.", "threshold_shift_of_all_cells_V": {"mean": -0.302, "standard_error": 0.073, "cells": 128, "mean_from_the_stack_with_no_layer": -0.037}, "r2SCAN": {"vacuum_step_hafnia_less_silica_eV": -1.499, "slab_gap_eV": 4.49, "highest_filled_state_shares": {"O": 0.94, "Si": 0.0, "Hf": 0.05, "Sc": 0.0, "Gd": 0.0}, "lowest_empty_state_shares": {"O": 0.15, "Si": 0.01, "Hf": 0.82, "Sc": 0.02, "Gd": 0.0}, "threshold_shift_V": -0.445, "largest_force_left_eV_per_angstrom": 0.291, "dopants": {"Gd": {"effective_coordination_number": 4.7, "oxygen_bond_angstrom": 2.246, "share_of_its_oxygens_on_Si": 0.55, "share_of_its_oxygens_on_Hf": 0.36}, "Sc": {"effective_coordination_number": 4.54, "oxygen_bond_angstrom": 2.059, "share_of_its_oxygens_on_Si": 0.65, "share_of_its_oxygens_on_Hf": 0.25}}, "Si_O_Si_bridges": 39, "oxygens_on_one_Si": 18, "O_O_bonds": 0}, "structure_from_the_learned_potentials": {"cell_angstrom": [10.5, 10.5, 29.0], "elements": "O O O O O Si Si O Si Si Si Si O O O O O O Si O O O Si O Si Si O Si Si O O O O O O Si O O O O Si O O O O Si Si Si O O O Si Si Si O O O O O O O Si O O O Si O O Si Si O O Hf Hf O Hf Hf O Hf O O O O O Hf O O O O Hf O O Hf Hf Hf Hf Hf O Hf O O Hf Hf O O O O O O O O Hf O O Hf O Hf O O O O O Hf O O Hf O O O O O Hf O O O O Hf O Hf O O O Hf O Sc O O O O O O O O Sc O Sc O Sc Gd Gd Sc O O Sc", "tags": "11100010101011010011110001001100010111001110101101010011110111000111000021212112221112111112212111112221211122222222222121111112212221112112122211111111111111111111", "positions_angstrom": [[7.225, 0.712, 9.672], [1.161, 7.831, 9.793], [2.836, 1.301, 11.217], [3.056, 2.138, 5.36], [9.836, 2.84, 7.653], [6.588, 8.017, 8.61], [8.205, 7.95, 10.915], [6.633, 6.939, 7.406], [2.705, 8.214, 9.383], [5.746, 5.693, 6.918], [4.918, 4.695, 12.594], [9.728, 3.36, 6.098], [8.843, 9.451, 10.653], [4.917, 9.672, 15.054], [7.892, 8.933, 8.455], [2.177, 3.683, 10.364], [4.562, 0.267, 6.527], [6.863, 2.815, 7.593], [4.859, 4.291, 15.47], [4.139, 3.248, 12.462], [7.883, 2.596, 11.359], [6.72, 7.637, 10.202], [1.737, 2.535, 6.194], [1.404, 1.349, 7.27], [3.181, 6.99, 6.773], [0.213, 6.499, 9.916], [0.522, 5.616, 8.602], [4.098, 9.515, 7.394], [8.296, 0.741, 15.397], [3.607, 0.887, 13.617], [2.936, 9.624, 8.546], [5.341, 8.984, 8.283], [10.031, 4.957, 6.224], [0.787, 2.738, 12.272], [1.696, 6.51, 6.372], [1.569, 2.29, 10.86], [3.594, 8.215, 10.722], [0.75, 4.757, 18.035], [3.284, 7.019, 8.408], [5.412, 4.876, 8.279], [3.567, 0.066, 15.018], [0.551, 1.611, 9.782], [6.428, 4.87, 12.229], [1.871, 3.975, 6.962], [7.386, 0.925, 16.753], [6.883, 3.196, 5.998], [3.753, 7.326, 12.062], [2.545, 2.426, 16.561], [3.531, 8.483, 6.271], [2.289, 7.107, 12.731], [0.426, 2.668, 5.238], [4.06, 1.614, 12.246], [5.512, 3.273, 8.393], [0.095, 1.511, 8.225], [9.117, 6.856, 10.082], [8.077, 7.636, 12.499], [4.882, 7.908, 13.006], [0.296, 5.582, 11.248], [6.562, 4.777, 5.869], [5.553, 1.099, 11.778], [8.901, 2.243, 15.089], [8.421, 10.218, 9.236], [9.449, 0.382, 8.128], [4.343, 6.039, 6.193], [8.344, 2.953, 5.39], [6.649, 1.804, 10.735], [5.644, 2.812, 9.912], [2.221, 9.619, 15.251], [0.892, 5.282, 7.064], [4.426, 1.811, 6.151], [4.299, 2.592, 7.574], [5.72, 2.302, 5.303], [7.624, 1.863, 23.332], [0.667, 3.32, 19.436], [2.372, 0.719, 23.751], [0.698, 8.454, 19.58], [4.124, 1.87, 23.332], [5.844, 9.552, 20.051], [9.088, 0.203, 18.292], [2.369, 5.973, 23.759], [0.621, 3.123, 21.753], [9.372, 8.413, 23.701], [7.573, 6.588, 18.229], [0.513, 9.873, 18.096], [3.993, 3.072, 19.629], [5.876, 0.719, 23.755], [4.013, 4.572, 18.386], [4.383, 6.909, 18.029], [2.317, 4.154, 20.218], [7.813, 3.005, 19.577], [7.467, 1.115, 19.332], [0.619, 5.648, 21.945], [4.119, 7.123, 23.329], [0.582, 9.034, 16.222], [9.372, 9.78, 22.223], [5.886, 5.504, 18.498], [7.598, 8.042, 19.691], [5.932, 4.041, 20.043], [9.495, 5.908, 18.102], [9.514, 7.164, 19.735], [9.369, 5.971, 23.762], [0.621, 1.866, 23.332], [5.873, 9.784, 22.226], [4.876, 1.627, 18.758], [5.871, 5.975, 23.759], [4.562, 9.297, 17.789], [5.833, 6.96, 19.996], [2.291, 7.079, 19.437], [7.624, 0.398, 21.934], [5.871, 3.161, 23.706], [9.372, 3.158, 23.715], [2.371, 9.787, 22.223], [2.368, 8.414, 23.695], [0.621, 8.374, 21.742], [7.622, 7.12, 23.331], [0.621, 0.401, 21.937], [9.371, 4.53, 22.24], [7.631, 3.121, 21.753], [5.868, 8.415, 23.701], [2.7, 6.793, 16.062], [4.122, 8.375, 21.743], [8.936, 5.565, 16.199], [2.524, 5.909, 17.868], [2.443, 9.501, 20.122], [9.551, 10.357, 16.1], [5.98, 0.14, 18.167], [10.381, 7.704, 14.843], [7.626, 8.37, 21.745], [4.12, 5.647, 21.946], [3.5, 1.146, 16.236], [4.125, 0.401, 21.939], [5.872, 4.535, 22.237], [2.373, 3.16, 23.707], [7.635, 9.252, 18.101], [9.395, 4.376, 19.956], [7.454, 3.95, 17.872], [0.62, 7.122, 23.329], [3.437, 3.75, 16.085], [4.151, 8.315, 19.572], [9.37, 0.714, 23.753], [9.382, 9.674, 20.074], [7.623, 5.647, 21.945], [2.369, 4.534, 22.235], [4.123, 3.123, 21.75], [1.552, 6.608, 14.444], [5.609, 5.43, 16.385], [3.976, 5.696, 11.661], [4.488, 5.152, 14.118], [0.415, 7.382, 17.568], [1.279, 4.774, 13.949], [2.254, 2.485, 18.214], [6.943, 7.672, 15.035], [7.676, 10.487, 14.155], [0.148, 3.159, 14.184], [1.195, 2.418, 15.7], [7.793, 3.836, 15.75], [9.721, 2.071, 18.808], [8.616, 6.694, 14.514], [8.45, 4.59, 11.732], [4.871, 7.67, 16.016], [6.509, 8.97, 13.64], [6.005, 3.222, 15.162], [8.864, 4.672, 13.828], [1.953, 4.765, 11.974]]}, "structure_after_r2SCAN": {"cell_angstrom": [10.5, 10.5, 29.0], "elements": "O O O O O Si Si O Si Si Si Si O O O O O O Si O O O Si O Si Si O Si Si O O O O O O Si O O O O Si O O O O Si Si Si O O O Si Si Si O O O O O O O Si O O O Si O O Si Si O O Hf Hf O Hf Hf O Hf O O O O O Hf O O O O Hf O O Hf Hf Hf Hf Hf O Hf O O Hf Hf O O O O O O O O Hf O O Hf O Hf O O O O O Hf O O Hf O O O O O Hf O O O O Hf O Hf O O O Hf O Sc O O O O O O O O Sc O Sc O Sc Gd Gd Sc O O Sc", "tags": "11100010101011010011110001001100010111001110101101010011110111000111000021212112221112111112212111112221211122222222222121111112212221112112122211111111111111111111", "positions_angstrom": [[7.202, 0.692, 9.596], [1.209, 7.86, 9.806], [3.023, 1.332, 11.12], [3.056, 2.138, 5.36], [9.836, 2.84, 7.653], [6.588, 8.017, 8.61], [8.277, 7.95, 10.85], [6.633, 6.939, 7.406], [2.756, 8.225, 9.406], [5.746, 5.693, 6.918], [5.164, 4.724, 12.396], [9.728, 3.36, 6.098], [8.88, 9.471, 10.611], [5.429, 9.821, 14.878], [7.892, 8.933, 8.455], [2.307, 3.725, 10.264], [4.562, 0.267, 6.527], [6.863, 2.815, 7.593], [5.385, 4.305, 15.272], [4.289, 3.312, 12.361], [8.086, 2.488, 11.26], [6.77, 7.635, 10.196], [1.737, 2.535, 6.194], [1.404, 1.349, 7.27], [3.181, 6.99, 6.773], [0.295, 6.516, 9.914], [0.522, 5.616, 8.602], [4.098, 9.515, 7.394], [8.724, 0.83, 15.234], [3.804, 0.966, 13.563], [2.936, 9.624, 8.546], [5.341, 8.984, 8.283], [10.031, 4.957, 6.224], [1.018, 2.711, 12.2], [1.696, 6.51, 6.372], [1.744, 2.31, 10.758], [3.647, 8.233, 10.746], [1.374, 4.868, 17.884], [3.284, 7.019, 8.408], [5.412, 4.876, 8.279], [4.04, 0.123, 14.923], [0.643, 1.636, 9.753], [6.617, 4.835, 11.835], [1.871, 3.975, 6.962], [7.73, 0.993, 16.5], [6.883, 3.196, 5.998], [3.958, 7.364, 12.087], [3.128, 2.45, 16.462], [3.531, 8.483, 6.271], [2.556, 7.038, 12.849], [0.426, 2.668, 5.238], [4.226, 1.669, 12.168], [5.512, 3.273, 8.393], [0.095, 1.511, 8.225], [9.195, 6.84, 10.066], [8.245, 7.703, 12.439], [5.125, 7.967, 12.98], [0.466, 5.611, 11.238], [6.562, 4.777, 5.869], [5.717, 1.125, 11.766], [9.32, 2.346, 14.923], [8.421, 10.223, 9.21], [9.449, 0.382, 8.128], [4.343, 6.039, 6.193], [8.344, 2.953, 5.39], [6.763, 1.818, 10.682], [5.717, 2.826, 9.911], [2.801, 9.568, 15.218], [0.892, 5.282, 7.064], [4.426, 1.811, 6.151], [4.299, 2.592, 7.574], [5.72, 2.302, 5.303], [8.337, 1.929, 23.114], [1.324, 3.444, 19.301], [3.084, 0.786, 23.533], [1.373, 8.539, 19.342], [4.836, 1.936, 23.114], [6.539, 9.577, 19.859], [9.757, 0.321, 18.189], [3.081, 6.039, 23.541], [1.333, 3.189, 21.535], [10.084, 8.479, 23.483], [8.249, 6.706, 17.996], [1.148, 9.993, 17.902], [4.707, 3.11, 19.454], [6.588, 0.785, 23.537], [4.846, 4.493, 18.119], [5.033, 6.882, 17.857], [3.049, 4.332, 19.957], [8.513, 3.115, 19.386], [8.114, 1.243, 19.099], [1.331, 5.714, 21.727], [4.831, 7.189, 23.111], [1.023, 9.199, 16.016], [10.084, 9.847, 22.004], [6.604, 5.569, 18.276], [8.261, 8.111, 19.484], [6.642, 4.11, 19.854], [10.162, 6.046, 17.845], [10.192, 7.265, 19.524], [10.081, 6.037, 23.544], [1.333, 1.932, 23.114], [6.585, 9.85, 22.008], [5.45, 1.553, 18.721], [6.583, 6.041, 23.54], [5.227, 9.29, 17.606], [6.522, 7.0, 19.784], [2.914, 7.153, 19.158], [8.336, 0.464, 21.716], [6.583, 3.228, 23.488], [10.084, 3.224, 23.496], [3.083, 9.853, 22.005], [3.08, 8.48, 23.477], [1.333, 8.44, 21.524], [8.334, 7.186, 23.113], [1.333, 0.467, 21.718], [10.083, 4.596, 22.022], [8.343, 3.187, 21.535], [6.58, 8.482, 23.483], [3.223, 6.569, 15.994], [4.834, 8.441, 21.525], [9.638, 5.671, 15.963], [3.276, 5.749, 17.81], [3.13, 9.534, 19.918], [10.036, 10.563, 15.983], [6.61, 0.174, 17.997], [10.784, 7.9, 14.669], [8.338, 8.436, 21.527], [4.833, 5.714, 21.728], [4.071, 1.168, 16.166], [4.837, 0.467, 21.721], [6.584, 4.602, 22.019], [3.085, 3.227, 23.488], [8.333, 9.378, 17.946], [10.08, 4.461, 19.825], [8.156, 4.082, 17.697], [1.332, 7.188, 23.11], [3.956, 3.784, 15.922], [4.814, 8.332, 19.361], [10.082, 0.781, 23.534], [10.088, 9.778, 19.899], [8.336, 5.713, 21.727], [3.081, 4.6, 22.017], [4.835, 3.189, 21.532], [1.815, 6.512, 14.584], [6.272, 5.413, 16.136], [4.18, 5.764, 11.565], [4.956, 5.187, 13.958], [0.91, 7.571, 17.288], [1.526, 4.728, 13.887], [2.896, 2.598, 18.101], [7.339, 7.82, 14.942], [8.217, 10.526, 13.966], [0.655, 2.992, 14.16], [1.749, 2.321, 15.649], [8.232, 4.024, 15.506], [10.404, 2.182, 18.685], [8.991, 6.865, 14.362], [8.686, 4.514, 11.611], [5.252, 7.701, 15.763], [6.88, 9.108, 13.512], [6.476, 3.198, 14.927], [8.894, 4.874, 13.708], [2.176, 4.812, 11.914]]}, "run_times": ["melt and quench of 2 cells with the learned potential PET-MAD, 64 runs (164 atoms): 2,049 to 6,253 s each on 4 vCPUs (AMD EPYC, Intel Xeon).", "r²SCAN relaxation in VASP, 128 runs (164 atoms): 1,185 to 4,456 s each on 16 vCPUs (AMD EPYC, Intel Xeon).", "HSE06 single point in VASP, 4 runs (164 atoms): 1,251 to 1,996 s each on 16 vCPUs (AMD EPYC, Intel Xeon)."]}